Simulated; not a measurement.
{"property": "capture of carriers at a defect's level", "host": "α-Al₂O₃", "formula": "Al2O3", "space_group": "R-3c", "defect": "Ga on a site of Al next to Zn on a site of Al", "symbol": "Ga_Al–Zn_Al", "level": "(0/-1)", "series": ["Capture at the levels of Ga_Al–Zn_Al in α-Al₂O₃", "Capture at the (0/-1) level of Ga_Al in α-Al₂O₃, alone and with a neighbouring defect", "Capture at the (0/-1) level of Zn_Al in α-Al₂O₃, alone and with a neighbouring defect"], "method": "Every value is calculated by DFT, and not measured, in our plane-wave PAW DFT code. Each is under its method's name: the screened hybrid HSE06; DD-r²SCAN, which is r²SCAN with a share of 1/ε∞ = 0.322 of unscreened exact exchange; the middle-range hybrid HISS; or plain r²SCAN, whose gap is too narrow. The cell has 190 sites, on r²SCAN's lattice, with one mean-value k-point and smooth cutoffs centred on 510 eV (HSE06 and HISS) and 540 eV (DD-r²SCAN and r²SCAN). Each charge's start came from a search of many sites, shapes and spins in r²SCAN and HSE06, on an earlier build. HSE06 relaxed those starts. To find two states that a downhill path joins, one charge's structure is then given the other charge and relaxed. Each method relaxed both states at those spins, and followed each along the line through the minima, with closed shells kept unpolarised. Lower electronic states were searched for at both minima's structures, and not at the other points. The points take a looser SCF tolerance than the default, which moved a test's energy by under 0.2 meV. Where the carrier leaves its orbital on the defect, the difference of the two curves is extended as a straight line. Levels have Kumagai and Oba's correction (Phys. Rev. B 89, 195205), and count from that method's own band edges. The ions beyond the cell are added, as a second vibration that a point charge displaces, to the relaxation energies, Huang–Rhys factors, light, barriers and cross-sections. Cross-sections follow Alkauskas, Yan and Van de Walle (Phys. Rev. B 90, 075202), on each method's anharmonic curves. All take HSE06's electron–phonon coupling with the bands within 26 meV of the edge, uncorrected for the cell's charge, and a point charge's Sommerfeld factor at HSE06's harmonic mean mass. That analysis is by our own code. There is no spin–orbit coupling, dispersion term, vibrational entropy or narrowing of the gap by vibrations.", "lab_check": {"result": "This kind missed most of the marks that were set before it was compared with measurements. Only its levels passed. The figures are HSE06's, mostly for Si, Ge and GaN, and no gate oxide or silicon nitride was checked.", "levels": "Passed in HSE06 and DD-r²SCAN, and missed in the other two. 55 of 57 were found, and missed by 0.13 eV on average (10% of the gap), and by up to 0.67. DD-r²SCAN's missed by 0.13, HISS's by 0.18 and r²SCAN's by 0.28. Differences within a host missed by 0.14 eV, which is 90% of their mean size, though those over 0.2 eV had the right sign in 93% of pairs. The only three in oxides (Ga₂O₃ and ZnO) were all about 0.4 eV too shallow (34 to 71% of their depth). HSE06's gaps of GaN and AlN are 8% too narrow, and the other hybrids' 5 to 16% too wide. Oxides' gaps may be further off.", "relaxation_energies": "Missed. 20 were too large by 0.17 eV on average (53% of the measured mean), as an offset and not a factor, and the other hybrids' were larger still. In GaN about 0.07 eV of that comes from how the measured ones are defined. Changes within a host were good to 28%, and those over 0.1 eV had the right sign in 96% of pairs. Ten phonon energies were 37% too low, largely as they leave out the ions beyond the cell.", "light": "Missed. All 16 energies were too low, by 0.45 eV on average (17%; DD-r²SCAN's missed by 12% and HISS's by 11%) and by up to 1.3 in ZnO, though changes over 0.2 eV within a host all had the right sign. Ten widths in GaN were within 11% on average, but their order was unreliable.", "cross_sections": "Missed badly. 30 of 44 got a value. The 16 that release under three times their relaxation energy were off by a median factor of 10, and by up to 10⁵. The other 14 were off by a median factor of about 6,000, and by up to 10¹⁰ or more, nearly all too low, as were all 7 at attractive centres.", "barriers": "Missed. The cross-sections' own had a value for only 11, which missed by 0.02 eV on average, or as much as their size. Of the 16 classical barriers on the curves, 8 were under 0.1 eV, and the rest were 0.12 to 2.3 eV. So a high barrier or a small cross-section here doesn't show that the real capture is slow."}, "known_error": "A random sample, of 69 levels of 25 defects, was repeated in HSE06 in a cell about twice as large, at one k-point. In gaps over 2 eV the levels moved by 0.3% of the gap on average, the relaxation energies by 1.5% of their mean and the barriers by 5% of theirs. In narrower gaps those were 1.3%, 7% and 27%, the last mostly in a few cases. Cross-sections typically moved under twofold, but at worst by over 10⁵ (in Ge). By the later, fuller set of those repeats, about one in nine distances between the minima, and one in seven Huang–Rhys factors, moved by 10% or more. Searching 26 crossings in all coordinates changed their barriers by about 20% of their mean, and lowered 5 by over 0.1 eV. In a small cell, VASP's HSE06 repeated 172 sums of the two relaxation energies to 0.3% of their mean in the wider gaps, and to 0.5% in the narrower. In one more it ended in another electronic state, and was 55% higher. A barrier that rests on an extended curve is rough. Searching 61 defects again, with three times the random moves, found a lower state at 7 of their 183 stable charges (4%).", "definitions": "Q is the mass-weighted distance along the straight line from the higher charge's minimum (x = 0) to the lower's (x = 1). A charge's relaxation energy is its energy at the other's structure above its own minimum. Its phonon energy is from the cell's curvature along Q about that minimum, and its Huang–Rhys factor counts the phonons in its relaxation. A barrier on the curves is the least classical energy at which the two states meet, with the carrier at its band's edge. Tunnelling or a crossing off the line can make a real activation energy far lower, and a repulsive centre's field adds to it. Marcus's is (released − λ)²/4λ, for the mean relaxation energy λ, where the two are within twofold. A capture is inverted if it releases more than the final charge's relaxation energy. Light's energies are vertical ones, between the level and that band's edge. They're given where they lie in the gap and both charges keep the carrier on the defect, and don't show that it glows. A width is at half height, for a Gaussian. It takes one vibration along the line for all those in the cell, and so is narrower than they would give wherever soft and stiff ones both take part. A cross-section is for direct capture by many phonons alone, into one final structure, and is the coefficient over √(3kT/m), with the density-of-states mass. It leaves out capture through excited or hydrogen-like states, other vibrations, Auger capture and light, so a real one can be far larger. The carrier is taken to be in its band, though many oxides trap holes by themselves. A host's atom between the sites, with an empty site beside it, has sometimes just swung aside by about 1 Å, with its bonds whole. A small v is a vacancy.", "notes_with_values_in_HSE06_unless_they_name_another_method": ["Some of these results are doubtful; see the notes after them."], "band_gap_eV": {"HSE06": 8.11, "DD-r²SCAN": 10.15, "HISS": 9.45, "r²SCAN": 7.15}, "level_above_valence_band_eV": {"HSE06": 1.02, "DD-r²SCAN": 2.0, "HISS": 1.47, "r²SCAN": 0.75}, "distance_between_the_minima_u½Å": {"HSE06": 1.25, "DD-r²SCAN": 1.7, "HISS": 1.67, "r²SCAN": 1.14}, "longest_move_of_an_atom_Å": {"HSE06": 0.12, "DD-r²SCAN": 0.16, "HISS": 0.16, "r²SCAN": 0.09}, "part_of_each_relaxation_energy_from_ions_beyond_the_cell_eV": 0.39, "states": [{"charge": 0, "net_spin_μB": 1, "structure_in_HSE06": "One Ga lies on a 6-fold site of Al, with 6 O at 1.89 to 2.09 Å. One Zn lies on a 6-fold site of Al, with 6 O at 1.91 to 2.27 Å. Those two atoms are 2.80 Å apart.", "relaxation_energy_eV": {"HSE06": 0.79, "DD-r²SCAN": 1.21, "HISS": 1.15, "r²SCAN": 0.66}, "phonon_energy_meV": {"HSE06": 52, "DD-r²SCAN": 55, "HISS": 55, "r²SCAN": 45}, "Huang_Rhys_factor": {"HSE06": 11.0, "DD-r²SCAN": 18.0, "HISS": 17.0, "r²SCAN": 9.5}}, {"charge": -1, "net_spin_μB": 0, "structure_in_HSE06": "One Ga lies on a 6-fold site of Al, with 6 O at 1.86 to 2.10 Å. One Zn lies on a 6-fold site of Al, with 6 O at 1.93 to 2.19 Å. Those two atoms are 2.82 Å apart.", "relaxation_energy_eV": {"HSE06": 1.14, "DD-r²SCAN": 1.59, "HISS": 1.58, "r²SCAN": 0.78}, "phonon_energy_meV": {"HSE06": 64, "DD-r²SCAN": 61, "HISS": 61, "r²SCAN": 50}, "Huang_Rhys_factor": {"HSE06": 15.0, "DD-r²SCAN": 23.0, "HISS": 23.0, "r²SCAN": 11.0}}], "electron_capture": {"reaction": "Ga_Al–Zn_Al(0) + e⁻ → Ga_Al–Zn_Al(-1)", "centre": "neutral", "energy_released_eV": {"HSE06": 7.1, "DD-r²SCAN": 8.15, "HISS": 7.97, "r²SCAN": 6.4}, "barrier_on_the_curves_eV": {"HSE06": "over 2.5", "DD-r²SCAN": "over 2.5", "HISS": "over 2.5", "r²SCAN": "over 2.5"}, "Marcus's_barrier_eV": {"HSE06": "over 2.5", "DD-r²SCAN": "over 2.5", "HISS": "over 2.5", "r²SCAN": "over 2.5"}, "emitted_light_eV": {"HSE06": 5.95, "DD-r²SCAN": 6.56, "HISS": 6.39, "r²SCAN": 5.62}, "its_width_at_0_K_eV": {"HSE06": 0.74, "DD-r²SCAN": 0.8, "HISS": 0.8, "r²SCAN": 0.6}, "absorbed_light_that_frees_the_carrier_eV": {"HSE06": 7.89, "DD-r²SCAN": 9.36, "HISS": 9.13, "r²SCAN": 7.06}, "doubts_on_the_cross_section": "In HSE06 the capture releases over three times its relaxation energy, where one vibration gives far too little, and other routes usually take over.", "direct_multiphonon_cross_section_at_300_K_cm²": {"HSE06": "under 1e-24", "DD-r²SCAN": "under 1e-24", "HISS": "under 1e-24", "r²SCAN": "under 1e-24"}, "in_HSE06": {"coupling_eV_per_u½Å": 0.0, "coupling_taken_at": "Ga_Al–Zn_Al(-1)", "Sommerfeld_factor_at_300_K": 1.0}}, "hole_capture": {"reaction": "Ga_Al–Zn_Al(-1) + h⁺ → Ga_Al–Zn_Al(0)", "centre": "attractive", "energy_released_eV": {"HSE06": 1.02, "DD-r²SCAN": 2.0, "HISS": 1.47, "r²SCAN": 0.75}, "barrier_rests_on_an_extended_curve_in": "HSE06, DD-r²SCAN, HISS and r²SCAN", "barrier_on_the_curves_eV": {"HSE06": 0.02, "DD-r²SCAN": "0.1 to 0.3, by where the extension begins", "HISS": 0.01, "r²SCAN": 0.0}, "Marcus's_barrier_eV": {"HSE06": 0.0, "DD-r²SCAN": 0.06, "HISS": 0.0, "r²SCAN": 0.0}, "emitted_light_eV": {"HSE06": 0.23, "DD-r²SCAN": 0.79, "HISS": 0.32, "r²SCAN": 0.09}, "absorbed_light_that_frees_the_carrier_eV": {"HSE06": 2.16, "DD-r²SCAN": 3.59, "HISS": 3.05, "r²SCAN": 1.53}, "doubts_on_the_cross_section": "A value over 2.0e-14 cm² passes what s-wave scattering allows at 300 K, so it only shows that the capture is very fast.", "direct_multiphonon_cross_section_at_300_K_cm²": {"HSE06": 1.4e-14, "HISS": 2.5e-14, "r²SCAN": 1.8e-14}, "its_range_among_the_hybrids_in_decades": 0.3, "in_HSE06": {"coupling_eV_per_u½Å": 0.017, "coupling_taken_at": "Ga_Al–Zn_Al(0)", "Sommerfeld_factor_at_300_K": 15.0, "coefficient_at_300_K_cm³_per_s": 1.1e-07, "cross_section_cm²": {"150 K": 2.8e-14, "450 K": 9.9e-15}, "its_activation_energy_near_300_K_eV": -0.02}}, "agreement_between_methods": {"the_level_lies": {"in the gap's lower half": "HSE06, DD-r²SCAN, HISS and r²SCAN"}, "the_lower_barrier_on_the_curves_is": {"the hole's": "HSE06, HISS and r²SCAN"}, "the_electron's_capture_is": {"inverted": "HSE06, DD-r²SCAN, HISS and r²SCAN"}, "the_hole's_capture_is": {"inverted": "HSE06, DD-r²SCAN, HISS and r²SCAN"}, "range_of_λ_among_the_hybrids_as_percent_of_its_mean": 35}, "atoms_in_HSE06": {"orbital_that_takes_the_carrier": "By Löwdin's projections at x = 0.5 and one k-point, which can make like atoms differ, it has 43% on O10 (mostly p), 9% on O4 (mostly p), 8% on O12 (mostly p) and 8% on Zn1 (mostly d), and 4% on the half of the atoms that is furthest from the defect.", "bonds_and_near_distances_that_change_most_Å_from_0_to_-1": ["O11–Al2 1.916 → 2.023", "O10–Al1 2.025 → 1.918", "Al2–O10 1.922 → 1.825", "Al3–O13 1.887 → 1.966", "O10–Zn1 2.270 → 2.191", "Al3–O10 1.882 → 1.805"], "columns": "atom | place at x = 0, in Å from the defect's middle | move to x = 1, in Å | moments at x = 0 and 1, in μB | Bader charges likewise", "nearest_atoms": ["Ga1 | -1.17 0.68 0.35 | 0.01 -0.01 0.00 | 0.00 0.00 | 2.04 2.04", "Zn1 | 1.17 -0.68 -0.35 | 0.03 -0.01 -0.02 | 0.07 0.00 | 1.41 1.38", "O1 | 0.50 0.59 1.22 | -0.02 0.03 0.01 | 0.02 0.00 | -1.54 -1.56", "O2 | -2.15 -0.74 1.15 | -0.01 0.00 0.00 | 0.00 0.00 | -1.62 -1.62", "O3 | -1.95 2.22 1.15 | 0.00 0.00 0.00 | 0.00 0.00 | -1.62 -1.62", "O4 | -0.58 -0.58 -1.10 | -0.01 0.01 0.00 | 0.04 0.00 | -1.53 -1.56", "O5 | 1.99 -2.28 -1.04 | -0.01 -0.03 -0.03 | 0.03 0.00 | -1.61 -1.64", "O6 | 2.20 0.80 -1.06 | 0.00 0.01 -0.01 | 0.02 0.00 | -1.62 -1.64", "O7 | -0.46 1.98 -1.06 | 0.00 0.01 -0.01 | 0.00 0.00 | -1.65 -1.66", "O8 | -2.71 0.69 -1.06 | -0.01 0.01 0.00 | 0.01 0.00 | -1.66 -1.66", "O9 | 0.48 -1.99 1.22 | -0.04 -0.02 -0.01 | 0.03 0.00 | -1.65 -1.68", "O10 | 2.78 -0.64 1.25 | -0.06 -0.03 -0.04 | 0.58 0.00 | -1.18 -1.68", "Al1 | 1.15 -0.69 2.46 | 0.05 0.00 -0.08 | 0.01 0.00 | 2.59 2.59", "Al2 | 3.60 0.76 0.23 | -0.06 -0.08 0.07 | 0.01 0.00 | 2.59 2.59", "Al3 | 3.61 -2.15 2.02 | -0.04 0.09 -0.03 | 0.01 0.00 | 2.59 2.58", "O11 | 4.34 1.99 -1.04 | 0.01 -0.01 0.01 | 0.00 0.00 | -1.72 -1.72", "O12 | 4.28 -0.79 3.27 | 0.04 -0.01 0.06 | 0.10 0.00 | -1.65 -1.73", "O13 | 4.30 -3.34 3.31 | 0.00 0.01 -0.01 | 0.00 0.00 | -1.73 -1.73"]}, "curves_in_HSE06": {"columns": "x | Q in u½Å | the cell's energy in eV above its own minimum, of Ga_Al–Zn_Al(0) | of Ga_Al–Zn_Al(-1). Brackets mark a point that the curve leaves out, as one charge's electrons are changing their state there or before it, and a dash one that wasn't obtained.", "points": ["-2.06 | -2.57 | 2.609 | 6.749", "-1.54 | -1.92 | 1.410 | 4.670", "-1.04 | -1.30 | 0.616 | 3.030", "-0.55 | -0.69 | 0.165 | 1.773", "0.00 | 0.00 | 0.000 | 0.747", "0.25 | 0.31 | 0.030 | 0.423", "0.50 | 0.63 | 0.112 | 0.189", "0.75 | 0.94 | 0.237 | 0.048", "1.00 | 1.25 | 0.395 | 0.000", "1.43 | 1.79 | (0.723) | 0.144", "1.87 | 2.34 | – | 0.606", "2.32 | 2.90 | – | 1.407", "2.78 | 3.48 | – | 2.609"]}, "host_crystal": {"primitive_cell_Å": ["-4.7596 0.0000 0.0000", "2.3798 -4.1219 0.0000", "-2.3798 1.3740 4.3321"], "supercell_matrix": [[-2, -3, -1], [0, 2, -1], [3, 0, -1]], "nearest_image_Å": 12.7, "means_over_directions_in_r²SCAN": {"optical_permittivity": 3.1, "static_permittivity": 10.1, "mean_longitudinal_optical_phonon_meV": 108}, "masses_of_one_band_and_valley_in_HSE06": {"electron": {"density_of_states": 0.38, "harmonic_mean": 0.38}, "hole": {"density_of_states": 2.1, "harmonic_mean": 0.9}}}, "notes_on_the_results": {"notes_with_values_in_HSE06_unless_they_name_another_method": ["In DD-r²SCAN the range of the hole's barrier includes an extension from a point at which two orbitals seem to mix, which tends to be too high.", "In DD-r²SCAN and HISS the carrier changes its orbital on the defect between the minima. The curves keep to one orbital, so barriers beyond that change are less sure."]}, "run_times": ["HSE06 relaxation and search for lower electronic states in our DFT code, 3 runs (190 atoms): 22 to 28 s each on one H100.", "HSE06 in our DFT code: both charges' relaxations, the points of both curves, and the searches for lower electronic states (190 atoms): 186 s on one H100.", "HSE06 relaxation of the perfect supercell, and band edges in the primitive cell, in our DFT code (190 atoms): 22 s on one H200.", "HSE06 electron–phonon couplings with the band edges in our DFT code (190 atoms): 131 s on one H100.", "DD-r²SCAN in our DFT code: both charges' relaxations, the points of both curves, and the searches for lower electronic states (190 atoms): 242 s on one H100.", "DD-r²SCAN relaxation of the perfect supercell, and band edges in the primitive cell, in our DFT code (190 atoms): 14 s on one H200.", "HISS in our DFT code: both charges' relaxations, the points of both curves, and the searches for lower electronic states (190 atoms): 329 s on one H100.", "HISS relaxation of the perfect supercell, and band edges in the primitive cell, in our DFT code (190 atoms): 28 s on one H200.", "r²SCAN in our DFT code: both charges' relaxations, the points of both curves, and the searches for lower electronic states (190 atoms): 690 s on 32 vCPUs (AMD EPYC 9755).", "r²SCAN relaxation of the perfect supercell, and band edges in the primitive cell, in our DFT code (190 atoms): 12 s on 32 vCPUs (AMD EPYC)."]}